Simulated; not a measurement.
{"formula": "Zr2S3", "space_group": "R-3", "property": "relaxed structure and formation energy", "method": {"name": "r²SCAN", "program": "dft", "known_error": "On compounds other than oxides and halides in our tests, it missed measured formation enthalpies by 0.06 eV per atom and volumes by 1.6% on average. Its competing phases and elements may have used any of our builds. Put on one zero, their energies agreed within 0.13 meV per atom in nine of ten, but about one magnetic run in fifty ended in another state."}, "notes": ["A learned potential took the relaxation's first steps, and DFT finished it. No distortion of lower symmetry was looked for, except any that an order of spins or orbitals brings, so the crystal may be unstable against one.", "The hull is built from a list of measured and predicted phases of these elements, in the same method. Most of those were relaxed by a learned potential and then loosely by DFT, which in a few left the potential's cell as it was.", "In our tests the cohesive energies of 22 transition metals missed by 0.4 eV per atom on average, and a compound carries its elements' errors in proportion.", "The states at the Fermi level are averaged over about 0.1 eV.", "A label such as Zr1 counts that element's sites, in the structure's order.", "The formation energy is relative to ω-Zr (lower in r²SCAN than its usual form) and orthorhombic S₈."], "structure": {"cell": {"a": 6.273, "c": 18.573}, "sites": [["Zr", "3a", 0, 0, 0], ["Zr", "3b", 0, 0, 0.5], ["Zr", "6c", 0, 0, 0.1685], ["S", "18f", 0.0019, 0.3376, 0.2504]], "relaxed_in": "r²SCAN", "before_relaxation": {"source": "a guess, made by putting other elements into another crystal's structure, and relaxing or resizing it with learned potentials", "space_group": "R-3", "cell": {"a": 6.258, "c": 18.728}, "sites": [["Zr", "3a", 0, 0, 0], ["Zr", "3b", 0, 0, 0.5], ["Zr", "6c", 0, 0, 0.1696], ["S", "18f", 0.0002, 0.3387, 0.2501]]}}, "values": {"formation_energy_eV_per_atom": -1.821, "energy_above_hull_meV_per_atom": 46, "cohesive_energy_eV_per_atom": 5.87, "band_gap_eV": 0.0, "states_at_fermi_level_per_eV_per_atom": 0.4, "unenhanced_sommerfeld_coefficient_mJ_per_K2_per_mol_of_atoms": 0.93, "density_g_per_cm3": 4.39, "volume_Å3_per_atom": 21.1, "magnetic_order": "none", "dimensions_of_bonding": 3, "is_polar": false, "nearest_neighbours_Å": {"Zr–S": 2.59}, "neighbours": {"Zr1": "6 S at 2.60 Å and 2 Zr at 3.13 Å [ZrS₆ octahedron]", "Zr2": "6 S at 2.59 Å [ZrS₆ octahedron]", "Zr3": "6 S (3 at 2.60 and 3 at 2.63 Å) and 1 Zr at 3.13 Å [ZrS₆ octahedron]", "S": "4 Zr (1 at 2.59, 2 at 2.60 and 1 at 2.63 Å)"}, "lowest_mixture_of_other_formulas": [{"formula": "Zr5S8", "space_group": "R-3m", "share_of_atoms": 0.867, "formation_energy_eV_per_atom": -1.854, "structure_is_by_analogy": true}, {"formula": "ZrS", "space_group": "P-6m2", "share_of_atoms": 0.133, "formation_energy_eV_per_atom": -1.859, "structure_is_by_analogy": true}], "energy_above_that_mixture_meV_per_atom": 34}, "measured": ["Measured on Zr2S3 (phase not stated): density 4.29 g/cm³."], "notes_on_the_results": {"notes": ["Through its 6 S, Zr1 shares faces with 2 Zr, and corners with 12 Zr (Zr–S–Zr 132 to 133°). Through its 6 S, Zr2 shares edges with 6 Zr, and corners with 6 Zr (Zr–S–Zr 133°). Through its 6 S, Zr3 shares a face with 1 Zr, edges with 6 Zr, and corners with 3 Zr (Zr–S–Zr 132°).", "The crystal lies 46 meV per atom above another structure of this formula, one built by analogy with a form of Zr₂Se₃, in space group C2/m. That structure has a formation energy of −1.866 eV per atom and 20.5 Å³ per atom, and is listed with 10 atoms in its primitive cell. On its own mesh of k-points, that structure's gap is zero in r²SCAN.", "The relaxed crystal is itself among the listed phases, one built by analogy with a form of Zr₂Te₃.", "No lower state came from starting with parallel or opposed spins."]}, "run_times": {"relaxation_and_ground_state": ["The learned potential PET-MAD, first guess at the structure, which DFT may not use (10 atoms): 11 s on 4 vCPUs (Intel Xeon).", "r²SCAN single point, 2 runs (10 atoms): 7 s (196 k-points, light settings) and 10 s (4×4×4 k-mesh, spin-polarised) on 4 vCPUs (AMD EPYC).", "r²SCAN single point, 9 runs: from 7 s (10 atoms, 196 k-points, spin-polarised, light settings) to 16 s (20 atoms, 98 k-points, spin-polarised, light settings) on 16 vCPUs (AMD EPYC), summing to 86 s.", "r²SCAN relaxation (10 atoms, 200 k-points, 5 steps): 8 s on 16 vCPUs (AMD EPYC).", "r²SCAN single point with band energies (10 atoms, 245 k-points, bands at 246 k-points): 13 s on 16 vCPUs (AMD EPYC).", "Together these used 30 vCPU-minutes."]}}